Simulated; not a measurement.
{"film": "amorphous InGaZnO₄", "defect": "an oxygen vacancy", "method": "Plane-wave PAW DFT in VASP 6.6.1, with the potentials In_d, Ga_d_GW, Zn, O and H, at 450 eV, in a periodic amorphous cell of about 72 metal atoms, made self-consistent at the one k-point (¼, ¼, ¼). Each run begins with a rough one in PBEsol, which in a charged cell gives a BRMIX warning, as it starts from neutral atoms. Every run is a single point at a structure that r²SCAN relaxed in our DFT code, in a cell that a learned potential had quenched. A defect's structure is a minimum from a search about one site. It needn't be the lowest there, nor its charge the stable one. The cell has one defect for about 100 O, and a uniform background cancels any charge. Its O are matched to the perfect film's by the least movement, which also names any vacant site, and a distance from the defect is from the nearest of that site and its H. The O K edge is the absorption of X-rays by one O's 1s electron, in the dipole approximation, as the mean of three polarisations. The cell is made self-consistent, without spin, with a whole 1s electron or half of one taken from that O and from the cell, in the meta-GGA r²SCAN or LAK. With that density held, the empty levels are found at four special k-points. A line's energy is its level, plus the cost in total energy of the whole hole in the same functional, plus one constant for each method, which puts crystalline ZnO's highest peak at 537.6 eV, the median of seven published spectra, which span 1.1 eV. Lines are Gaussians, 1 eV wide at half height, and there are no vibrations or excitations of a second electron. Everything is for 528 to 548 eV. The edge is where the cross-section first reaches 0.25 Mb, the mean energy is weighted by it, and a peak is a maximum that stands out by 3% of the highest. An initial-state shift is the depth of r²SCAN's 1s level with no hole, less the mean in the perfect cell. For that, the levels of the half of the atoms that lie furthest from the defect are aligned with the perfect cell's. The O is the hydroxyl's, or at a vacancy the one within 4 Å whose level the vacancy changes most, up or down. It's compared with the O at the same site of the perfect film. A film's spectrum would be the mean over all its O. In, Ga and Zn count as bonded to O within 2.65, 2.35 and 2.5 Å, and to H within 2.45, 2.2 and 2.25, and H to O within 1.3.", "film's_making": "The film is modelled by 8 cubic, periodic and stoichiometric cells of 168 atoms, with no surface and no hydrogen of their own. A learned potential cooled each from a melt, at 10 K/ps from 1,900 to 700 K, at no pressure. r²SCAN relaxed the cells to zero pressure, though a cube keeps a shear stress of about 1 GPa, and aged them: it put a vacancy (neutral, and +2) or a proton at each O, or a hydride beside each metal atom, relaxed, undid that and relaxed again, and kept any form that was over 0.04 eV lower with no O–O or metal–metal bond. A wider search can still find lower ones. A sputtered or ALD film isn't made so, and its structure may differ.", "known_errors": "At three sites in r²SCAN with a whole hole, a 3×3×3 mesh in place of the four k-points changed the cross-section by 1% on average, and moved the edge and peaks by at most 0.1 eV, though a faint peak can come or go. No larger cell was tried, and no second code has repeated a spectrum.", "lab_check": "Six measured peaks of crystalline β-Ga₂O₃, In₂O₃ and Mg(OH)₂ were compared with our nearest ones. On the scale that we had fixed beforehand, from the highest peaks of ZnO and MgO, r²SCAN's with a whole hole were 1.0 eV off on average, or 30% of the peaks' spacing, which misses our bar of 15%. That matched different peaks of MgO, so after seeing the spectra we set the scale here on ZnO alone. On it the miss is 0.5 eV (15%) with a whole hole in either functional, which is no fresh test. Half a hole does as well on the oxides, but gives no separate first peak in the hydroxide. The heights weren't checked, and we found no measured spectrum of a film like these or of a defect.", "series": "O K edges: oxygen vacancies in amorphous InGaZnO₄", "cell": {"name": "cell 8, site 93", "atoms_with_no_defect": "In24 Ga24 Zn24 O96", "side_Å": 12.92, "film's_density_g/cm³": 5.84}, "charge": "0", "metals_about_the_vacant_site_in_the_perfect_film": "In3Ga", "atoms_within_4_Å_of_the_defect_or_described_below,_by_their_numbers_in_this_cell,_xyz_in_Å": "the vacant site: 0.00 0.00 0.00; O 75: 1.57 -0.66 0.53; In 14: -1.71 -0.13 -0.74; In 0: -0.10 -1.84 0.82; In 1: 2.08 -0.02 -1.31; Ga 30: -0.34 1.95 1.55; O 166: 0.58 2.45 0.00; O 155: -2.05 1.65 0.94; Ga 35: -0.03 2.29 -1.76; O 131: -1.83 1.83 -1.72; O 136: 1.04 1.19 -2.73; O 105: -0.03 0.99 3.09; O 101: -1.66 -1.51 2.37; O 156: 1.11 -1.59 -2.62; O 81: -0.66 -3.17 -0.88; Zn 70: 2.84 -1.10 1.90; O 108: -2.06 -0.96 -2.82; O 94: 1.33 -2.47 2.49; O 72: -3.66 -0.85 -0.50; O 98: 3.58 1.42 -0.99", "about_this_form": ["In r²SCAN this form's highest filled level lies 0.3 to 0.7 eV under the conduction edge. "], "O": "atom 72", "is": "the most changed O within 4 Å", "neighbours_(and_how_many_O_each_metal_has)": "Ga at 1.85 Å (5 O), In at 2.08 Å (4 O), In at 2.10 Å (6 O)", "from_the_defect_Å": 3.79, "in_the_perfect_film": "Ga at 1.97 Å (5 O), In at 2.06 Å (5 O), Ga at 2.17 Å (5 O), In at 2.22 Å (6 O)", "moved_from_there_Å": 0.4, "initial-state_shift_in_r²SCAN_eV": -0.11, "of_which_the_change_from_the_perfect_film_eV": -0.61, "absorption_in_the_perfect_film": {"cross-section_in_Mb_at_every_0.5_eV_from_528_eV": {"r²SCAN, whole hole": "0.00 0.00 0.00 0.00 0.00 0.01 0.05 0.13 0.22 0.42 0.74 1.00 1.30 1.41 1.00 0.58 0.46 0.49 0.52 0.52 0.48 0.47 0.51 0.53 0.59 0.66 0.70 0.72 0.71 0.68 0.62 0.50 0.42 0.36 0.33 0.32 0.32 0.32 0.32 0.34 0.35", "r²SCAN, half a hole": "0.00 0.00 0.00 0.00 0.00 0.02 0.07 0.14 0.25 0.46 0.69 0.89 1.23 1.57 1.28 0.78 0.64 0.66 0.66 0.59 0.52 0.53 0.56 0.61 0.70 0.78 0.81 0.83 0.85 0.86 0.77 0.65 0.55 0.47 0.43 0.40 0.38 0.37 0.38 0.39 0.38", "LAK, whole hole": "0.00 0.00 0.00 0.00 0.00 0.01 0.06 0.14 0.23 0.43 0.76 1.03 1.30 1.33 0.92 0.56 0.45 0.47 0.49 0.49 0.44 0.44 0.48 0.51 0.57 0.62 0.65 0.67 0.69 0.66 0.62 0.52 0.43 0.37 0.33 0.32 0.31 0.31 0.32 0.33 0.34"}, "peaks_in_eV_(and_Mb)": {"r²SCAN, whole hole": "534.3 (1.44), 537.3 (0.53), 541.7 (0.72)", "r²SCAN, half a hole": "534.5 (1.58), 542.3 (0.87)", "LAK, whole hole": "534.3 (1.38), 537.2 (0.49), 541.9 (0.69)"}, "edge_eV": {"r²SCAN, whole hole": 532.09, "r²SCAN, half a hole": 531.99, "LAK, whole hole": 532.07}, "mean_energy_eV": {"r²SCAN, whole hole": 538.71, "r²SCAN, half a hole": 538.93, "LAK, whole hole": 538.69}}, "absorption_with_the_defect": {"cross-section_in_Mb_at_every_0.5_eV_from_528_eV": {"r²SCAN, whole hole": "0.00 0.00 0.00 0.00 0.00 0.02 0.06 0.12 0.21 0.30 0.50 0.84 1.23 1.36 1.07 0.81 0.62 0.54 0.58 0.56 0.52 0.49 0.51 0.55 0.56 0.53 0.47 0.45 0.48 0.55 0.53 0.47 0.44 0.41 0.39 0.39 0.37 0.38 0.41 0.41 0.41", "r²SCAN, half a hole": "0.00 0.00 0.00 0.00 0.02 0.06 0.10 0.16 0.22 0.31 0.50 0.76 1.11 1.33 1.26 1.06 0.81 0.73 0.68 0.63 0.61 0.61 0.64 0.68 0.70 0.62 0.54 0.53 0.60 0.63 0.61 0.58 0.54 0.51 0.49 0.44 0.42 0.45 0.46 0.46 0.47", "LAK, whole hole": "0.00 0.00 0.00 0.00 0.00 0.02 0.06 0.13 0.21 0.31 0.53 0.88 1.26 1.32 0.99 0.75 0.58 0.51 0.55 0.53 0.49 0.48 0.50 0.52 0.52 0.50 0.45 0.43 0.46 0.53 0.52 0.47 0.44 0.41 0.38 0.39 0.37 0.38 0.40 0.40 0.41"}, "peaks_in_eV_(and_Mb)": {"r²SCAN, whole hole": "534.3 (1.38), 537.1 (0.59), 540.0 (0.56), 542.6 (0.56)", "r²SCAN, half a hole": "534.5 (1.33), 539.8 (0.70), 542.4 (0.63)", "LAK, whole hole": "534.3 (1.36), 537.1 (0.55), 539.5 (0.52), 542.7 (0.54)"}, "edge_eV": {"r²SCAN, whole hole": 532.23, "r²SCAN, half a hole": 532.22, "LAK, whole hole": 532.21}, "mean_energy_eV": {"r²SCAN, whole hole": 538.83, "r²SCAN, half a hole": 538.99, "LAK, whole hole": 538.81}}, "change_from_the_perfect_film_eV": {"edge": {"r²SCAN, whole hole": 0.14, "r²SCAN, half a hole": 0.23, "LAK, whole hole": 0.14}, "mean energy": {"r²SCAN, whole hole": 0.12, "r²SCAN, half a hole": 0.06, "LAK, whole hole": 0.12}}, "run_times": ["r²SCAN ground state, with core levels and field gradients, in VASP, 2 runs (167 to 168 atoms): 415 to 492 s each on 16 vCPUs (AMD EPYC, Intel Xeon).", "r²SCAN single point with a core hole, and its absorption at that density, in VASP, 2 runs (167 to 168 atoms): 1,585 to 1,871 s each on 16 vCPUs (Intel Xeon).", "r²SCAN single point with half a core hole, and its absorption at that density, in VASP, 2 runs (167 to 168 atoms): 1,876 to 4,243 s each on 16 vCPUs (AMD EPYC, Intel Xeon).", "LAK single point with a core hole, and its absorption at that density, in VASP, 2 runs (167 to 168 atoms): 2,120 to 3,410 s each on 16 vCPUs (AMD EPYC).", "LAK ground state, with core levels and field gradients, in VASP, 2 runs (167 to 168 atoms): 554 to 1,145 s each on 16 vCPUs (AMD EPYC)."]}